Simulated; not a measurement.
{"material": "amorphous Mg₀.₆Si₀.₄O₁.₀₂N₀.₂₅ on 4H-SiC", "family": "amorphous insulators on GaN and silicon carbide", "design": {"channel": "4H-SiC", "host": "Mg", "guest": "Si", "share": 0.4, "nitrogen": 0.2}, "what": "one periodic stack of amorphous Mg₀.₆Si₀.₄O₁.₀₂N₀.₂₅ and 4H-SiC(0001), with two interfaces", "formula": "Mg32C120H24N16O62Si141", "method": "Quenched from the melt with the learned potential PET-MAD, and partly relaxed in r²SCAN with the channel's inner planes held. The barriers use this stack's line-up, HSE06 edges for the channel, and dielectric-dependent PBE0 edges for the vibrating glass. The channel is two mirrored halves, whose backs are capped with hydrogen and face each other across a gap.", "check_against_measurements": {"summary": "Barriers for holes were compared with 18 photoemission values from three groups, mostly of simple oxides on GaN. A change of insulator within one group's values was 0.63 eV off, against 1.03 eV for predicting no change, but among the metal oxides alone it was hardly better than predicting no change. Barriers for electrons failed the same check (1.6 eV off, no better than no change), and oxynitrides, the interface's own dipole and the other properties are unchecked.", "properties": {"barrier for holes": {"bar": "missed, with an error in a change of 0.63 eV, where 0.5 was allowed and predicting no change gives 1.03", "least_change_taken_as_resolved": "0.65 eV"}}, "failed": {"barrier for electrons": "an error in a change of 1.63 eV, against a bar of 0.50 and 1.60 for predicting no change"}}, "known_limit": "Against 12 measured cases on GaN and SiC, ten of this method's conduction edges were within about 0.8 eV, as often high as low. MgO's was about 3 eV too low, and that of an oxide of Al and Ti 1.5 eV too high. So a change in the barrier for electrons between insulators was no better than predicting none.", "caveats": ["By our own rule, a cell is partly crystallised if its cations' strongest Bragg peak is over half a perfect crystal's. Glassy ones have 0.15 to 0.4 of it, and some lie between.", "The hybrid's gaps of these glasses can miss those of real films by about 2 eV either way. Silica's is 9.9 eV against a measured 8.9 (Afanas'ev and Stesmans, 2000), and MgO's barriers on GaN are 2.3 eV for holes and 0.1 for electrons, against a measured 1.2 and 2.8 (Supardan and colleagues, 2019)."], "why_null": "On GaN, this method put the conduction edge about 3 eV too low for MgO, and 1.5 eV too high for an oxide of Al and Ti, so it gives no barrier for electrons for insulators like those.", "quench_ps": 13.8, "partly_crystallised": false, "strongest_bragg_peak_of_the_cations": 0.274, "barriers_ev": {"electrons": null, "holes": 1.267}, "r2scan_gap_at_one_k_point_ev": 1.887, "largest_force_left_ev_angstrom": 0.101, "structure_from_learned_potential": {"lattice_angstrom": [[9.228, 5.328, 0.0], [-9.228, 5.328, 0.0], [0.0, 0.0, 45.729]], "sites_fractional": [["Si", 0.0005, 0.5016, 0.5972], ["Si", 0.1681, 0.8383, 0.5989], ["Si", 0.0019, 0.0007, 0.5998], ["Si", 0.1668, 0.3335, 0.5963], ["Si", 0.3326, 0.6705, 0.6021], ["Si", 0.3357, 0.17, 0.5976], ["Si", 0.5045, 0.5043, 0.6], ["Si", 0.6699, 0.8341, 0.5991], ["Si", 0.5001, 0.0019, 0.5985], ["Si", 0.6715, 0.3378, 0.5984], ["Si", 0.8354, 0.6671, 0.6014], ["Si", 0.8368, 0.1655, 0.599], ["C", 0.1692, 0.6706, 0.5864], ["C", 0.3347, 0.0027, 0.5845], ["C", 0.169, 0.1677, 0.5845], ["C", 0.335, 0.5043, 0.5869], ["C", 0.4995, 0.8339, 0.5867], ["C", 0.5025, 0.3363, 0.5858], ["C", 0.6698, 0.6674, 0.5858], ["C", 0.8355, 0.0009, 0.5849], ["C", 0.6694, 0.1674, 0.5866], ["C", 0.8351, 0.5033, 0.5842], ["C", 0.0003, 0.8338, 0.5864], ["C", 0.0001, 0.3336, 0.5847], ["Si", 0.1676, 0.6678, 0.5444], ["Si", 0.3333, 0.0003, 0.5436], ["Si", 0.1669, 0.1663, 0.5436], ["Si", 0.334, 0.5016, 0.5446], ["Si", 0.4993, 0.8329, 0.5447], ["Si", 0.5006, 0.3342, 0.5442], ["Si", 0.6677, 0.6666, 0.5446], ["Si", 0.8337, 1.0, 0.5441], ["Si", 0.6673, 0.1666, 0.5443], ["Si", 0.8333, 0.5012, 0.5438], ["Si", 0.9994, 0.833, 0.5446], ["Si", 0.9994, 0.3328, 0.5435], ["C", 0.1667, 0.5, 0.5306], ["C", 0.3333, 0.8333, 0.5306], ["C", 0.1667, 1.0, 0.5306], ["C", 0.3333, 0.3333, 0.5306], ["C", 0.5, 0.6667, 0.5306], ["C", 0.5, 0.1667, 0.5306], ["C", 0.6667, 0.5, 0.5306], ["C", 0.8333, 0.8333, 0.5306], ["C", 0.6667, 1.0, 0.5306], ["C", 0.8333, 0.3333, 0.5306], ["C", 0.0, 0.6667, 0.5306], ["C", 0.0, 0.1667, 0.5306], ["Si", 0.1667, 0.5, 0.4892], ["Si", 0.3333, 0.8333, 0.4892], ["Si", 0.1667, 1.0, 0.4892], ["Si", 0.3333, 0.3333, 0.4892], ["Si", 0.5, 0.6667, 0.4892], ["Si", 0.5, 0.1667, 0.4892], ["Si", 0.6667, 0.5, 0.4892], ["Si", 0.8333, 0.8333, 0.4892], ["Si", 0.6667, 1.0, 0.4892], ["Si", 0.8333, 0.3333, 0.4892], ["Si", 0.0, 0.6667, 0.4892], ["Si", 0.0, 0.1667, 0.4892], ["C", 0.1667, 0.6667, 0.4754], ["C", 0.3333, 0.0, 0.4754], ["C", 0.1667, 0.1667, 0.4754], ["C", 0.3333, 0.5, 0.4754], ["C", 0.5, 0.8333, 0.4754], ["C", 0.5, 0.3333, 0.4754], ["C", 0.6667, 0.6667, 0.4754], ["C", 0.8333, 0.0, 0.4754], ["C", 0.6667, 0.1667, 0.4754], ["C", 0.8333, 0.5, 0.4754], ["C", 0.0, 0.8333, 0.4754], ["C", 0.0, 0.3333, 0.4754], ["Si", 0.1667, 0.6667, 0.4341], ["Si", 0.3333, 0.0, 0.4341], ["Si", 0.1667, 0.1667, 0.4341], ["Si", 0.3333, 0.5, 0.4341], ["Si", 0.5, 0.8333, 0.4341], ["Si", 0.5, 0.3333, 0.4341], ["Si", 0.6667, 0.6667, 0.4341], ["Si", 0.8333, 0.0, 0.4341], ["Si", 0.6667, 0.1667, 0.4341], ["Si", 0.8333, 0.5, 0.4341], ["Si", 0.0, 0.8333, 0.4341], ["Si", 0.0, 0.3333, 0.4341], ["C", 1.0, 0.5, 0.4204], ["C", 0.1667, 0.8333, 0.4204], ["C", 0.0, 0.0, 0.4204], ["C", 0.1667, 0.3333, 0.4204], ["C", 0.3333, 0.6667, 0.4204], ["C", 0.3333, 0.1667, 0.4204], ["C", 0.5, 0.5, 0.4204], ["C", 0.6667, 0.8333, 0.4204], ["C", 0.5, 1.0, 0.4204], ["C", 0.6667, 0.3333, 0.4204], ["C", 0.8333, 0.6667, 0.4204], ["C", 0.8333, 0.1667, 0.4204], ["Si", 1.0, 0.5, 0.379], ["Si", 0.1667, 0.8333, 0.379], ["Si", 0.0, 0.0, 0.379], ["Si", 0.1667, 0.3333, 0.379], ["Si", 0.3333, 0.6667, 0.379], ["Si", 0.3333, 0.1667, 0.379], ["Si", 0.5, 0.5, 0.379], ["Si", 0.6667, 0.8333, 0.379], ["Si", 0.5, 1.0, 0.379], ["Si", 0.6667, 0.3333, 0.379], ["Si", 0.8333, 0.6667, 0.379], ["Si", 0.8333, 0.1667, 0.379], ["C", 0.1667, 0.6667, 0.3652], ["C", 0.3333, 0.0, 0.3652], ["C", 0.1667, 0.1667, 0.3652], ["C", 0.3333, 0.5, 0.3652], ["C", 0.5, 0.8333, 0.3652], ["C", 0.5, 0.3333, 0.3652], ["C", 0.6667, 0.6667, 0.3652], ["C", 0.8333, 0.0, 0.3652], ["C", 0.6667, 0.1667, 0.3652], ["C", 0.8333, 0.5, 0.3652], ["C", 0.0, 0.8333, 0.3652], ["C", 0.0, 0.3333, 0.3652], ["H", 0.1667, 0.6667, 0.3418], ["H", 0.3333, 0.0, 0.3418], ["H", 0.1667, 0.1667, 0.3418], ["H", 0.3333, 0.5, 0.3418], ["H", 0.5, 0.8333, 0.3418], ["H", 0.5, 0.3333, 0.3418], ["H", 0.6667, 0.6667, 0.3418], ["H", 0.8333, 0.0, 0.3418], ["H", 0.6667, 0.1667, 0.3418], ["H", 0.8333, 0.5, 0.3418], ["H", 0.0, 0.8333, 0.3418], ["H", 0.0, 0.3333, 0.3418], ["Si", 0.996, 0.5013, 0.0008], ["Si", 0.1663, 0.8394, 0.0022], ["Si", 0.9961, 0.0021, 0.995], ["Si", 0.1655, 0.3395, 0.9985], ["Si", 0.3315, 0.6728, 0.0012], ["Si", 0.341, 0.1762, 0.0012], ["Si", 0.4989, 0.5018, 0.0003], ["Si", 0.6655, 0.8354, 0.9982], ["Si", 0.4985, 0.002, 0.0024], ["Si", 0.6678, 0.3394, 0.0005], ["Si", 0.8338, 0.6701, 0.0009], ["Si", 0.8314, 0.1684, 0.9991], ["C", 0.1638, 0.6692, 0.0139], ["C", 0.3337, 0.005, 0.0149], ["C", 0.1672, 0.1703, 0.0114], ["C", 0.3316, 0.5053, 0.0132], ["C", 0.4999, 0.8353, 0.0142], ["C", 0.5029, 0.3383, 0.0153], ["C", 0.6668, 0.6708, 0.0133], ["C", 0.8322, 0.0015, 0.0124], ["C", 0.6657, 0.1698, 0.0133], ["C", 0.8334, 0.503, 0.0148], ["C", 0.9996, 0.839, 0.013], ["C", 0.9979, 0.3355, 0.0134], ["Si", 0.1658, 0.6665, 0.0555], ["Si", 0.3334, 0.0012, 0.0559], ["Si", 0.166, 0.167, 0.054], ["Si", 0.3328, 0.5007, 0.0549], ["Si", 0.5006, 0.8333, 0.0554], ["Si", 0.5006, 0.3342, 0.0558], ["Si", 0.6668, 0.6678, 0.0548], ["Si", 0.8336, 1.0, 0.0541], ["Si", 0.6668, 0.1673, 0.0551], ["Si", 0.8331, 0.5002, 0.0556], ["Si", 0.9997, 0.8351, 0.0548], ["Si", 0.9995, 0.3333, 0.0549], ["C", 0.1667, 0.5, 0.0687], ["C", 0.3333, 0.8333, 0.0687], ["C", 0.1667, 1.0, 0.0687], ["C", 0.3333, 0.3333, 0.0687], ["C", 0.5, 0.6667, 0.0687], ["C", 0.5, 0.1667, 0.0687], ["C", 0.6667, 0.5, 0.0687], ["C", 0.8333, 0.8333, 0.0687], ["C", 0.6667, 1.0, 0.0687], ["C", 0.8333, 0.3333, 0.0687], ["C", 0.0, 0.6667, 0.0687], ["C", 0.0, 0.1667, 0.0687], ["Si", 0.1667, 0.5, 0.1101], ["Si", 0.3333, 0.8333, 0.1101], ["Si", 0.1667, 1.0, 0.1101], ["Si", 0.3333, 0.3333, 0.1101], ["Si", 0.5, 0.6667, 0.1101], ["Si", 0.5, 0.1667, 0.1101], ["Si", 0.6667, 0.5, 0.1101], ["Si", 0.8333, 0.8333, 0.1101], ["Si", 0.6667, 1.0, 0.1101], ["Si", 0.8333, 0.3333, 0.1101], ["Si", 0.0, 0.6667, 0.1101], ["Si", 0.0, 0.1667, 0.1101], ["C", 0.1667, 0.6667, 0.1239], ["C", 0.3333, 0.0, 0.1239], ["C", 0.1667, 0.1667, 0.1239], ["C", 0.3333, 0.5, 0.1239], ["C", 0.5, 0.8333, 0.1239], ["C", 0.5, 0.3333, 0.1239], ["C", 0.6667, 0.6667, 0.1239], ["C", 0.8333, 0.0, 0.1239], ["C", 0.6667, 0.1667, 0.1239], ["C", 0.8333, 0.5, 0.1239], ["C", 0.0, 0.8333, 0.1239], ["C", 0.0, 0.3333, 0.1239], ["Si", 0.1667, 0.6667, 0.1652], ["Si", 0.3333, 0.0, 0.1652], ["Si", 0.1667, 0.1667, 0.1652], ["Si", 0.3333, 0.5, 0.1652], ["Si", 0.5, 0.8333, 0.1652], ["Si", 0.5, 0.3333, 0.1652], ["Si", 0.6667, 0.6667, 0.1652], ["Si", 0.8333, 0.0, 0.1652], ["Si", 0.6667, 0.1667, 0.1652], ["Si", 0.8333, 0.5, 0.1652], ["Si", 0.0, 0.8333, 0.1652], ["Si", 0.0, 0.3333, 0.1652], ["C", 1.0, 0.5, 0.1788], ["C", 0.1667, 0.8333, 0.1788], ["C", 0.0, 0.0, 0.1788], ["C", 0.1667, 0.3333, 0.1788], ["C", 0.3333, 0.6667, 0.1788], ["C", 0.3333, 0.1667, 0.1788], ["C", 0.5, 0.5, 0.1788], ["C", 0.6667, 0.8333, 0.1788], ["C", 0.5, 1.0, 0.1788], ["C", 0.6667, 0.3333, 0.1788], ["C", 0.8333, 0.6667, 0.1788], ["C", 0.8333, 0.1667, 0.1788], ["Si", 1.0, 0.5, 0.2202], ["Si", 0.1667, 0.8333, 0.2202], ["Si", 0.0, 0.0, 0.2202], ["Si", 0.1667, 0.3333, 0.2202], ["Si", 0.3333, 0.6667, 0.2202], ["Si", 0.3333, 0.1667, 0.2202], ["Si", 0.5, 0.5, 0.2202], ["Si", 0.6667, 0.8333, 0.2202], ["Si", 0.5, 1.0, 0.2202], ["Si", 0.6667, 0.3333, 0.2202], ["Si", 0.8333, 0.6667, 0.2202], ["Si", 0.8333, 0.1667, 0.2202], ["C", 0.1667, 0.6667, 0.234], ["C", 0.3333, 0.0, 0.234], ["C", 0.1667, 0.1667, 0.234], ["C", 0.3333, 0.5, 0.234], ["C", 0.5, 0.8333, 0.234], ["C", 0.5, 0.3333, 0.234], ["C", 0.6667, 0.6667, 0.234], ["C", 0.8333, 0.0, 0.234], ["C", 0.6667, 0.1667, 0.234], ["C", 0.8333, 0.5, 0.234], ["C", 0.0, 0.8333, 0.234], ["C", 0.0, 0.3333, 0.234], ["H", 0.1667, 0.6667, 0.2574], ["H", 0.3333, 0.0, 0.2574], ["H", 0.1667, 0.1667, 0.2574], ["H", 0.3333, 0.5, 0.2574], ["H", 0.5, 0.8333, 0.2574], ["H", 0.5, 0.3333, 0.2574], ["H", 0.6667, 0.6667, 0.2574], ["H", 0.8333, 0.0, 0.2574], ["H", 0.6667, 0.1667, 0.2574], ["H", 0.8333, 0.5, 0.2574], ["H", 0.0, 0.8333, 0.2574], ["H", 0.0, 0.3333, 0.2574], ["O", 0.5499, 0.2837, 0.7682], ["N", 0.1101, 0.631, 0.7599], ["Mg", 0.9934, 0.181, 0.9423], ["Mg", 0.3766, 0.8008, 0.8234], ["N", 0.7025, 0.1059, 0.7632], ["O", 0.7785, 0.0994, 0.7027], ["Mg", 0.9646, 0.8502, 0.6654], ["N", 0.988, 0.8365, 0.8271], ["N", 0.5718, 0.8672, 0.8035], ["O", 0.4826, 0.9816, 0.9659], ["O", 0.8242, 0.1657, 0.9635], ["O", 0.7289, 0.2919, 0.7246], ["Mg", 0.0007, 0.9673, 0.7934], ["Mg", 0.9905, 0.6318, 0.8848], ["O", 0.3263, 0.3509, 0.854], ["N", 0.2303, 0.0643, 0.8527], ["O", 0.152, 0.3147, 0.6328], ["O", 0.5693, 0.1161, 0.878], ["Si", 0.1128, 0.9593, 0.7383], ["O", 0.0999, 0.44, 0.7207], ["Mg", 0.5944, 0.7912, 0.8816], ["Si", 0.113, 0.54, 0.7928], ["O", 0.5127, 0.3644, 0.9146], ["O", 0.7317, 0.8163, 0.8459], ["Mg", 0.6555, 0.0151, 0.9418], ["O", 0.2529, 0.1373, 0.9098], ["Mg", 0.9655, 0.2375, 0.8226], ["N", 0.8404, 0.6526, 0.6397], ["O", 0.1654, 0.7808, 0.8626], ["O", 0.8429, 0.6582, 0.9651], ["Si", 0.6913, 0.9485, 0.7741], ["O", 0.5406, 0.5226, 0.7932], ["Mg", 0.6793, 0.5283, 0.8957], ["Mg", 0.3932, 0.0698, 0.7807], ["Si", 0.9581, 0.6509, 0.7565], ["O", 0.7962, 0.8479, 0.6866], ["O", 0.6714, 0.8299, 0.6339], ["N", 0.0107, 0.0167, 0.6367], ["O", 0.0671, 0.0775, 0.7514], ["Mg", 0.4834, 0.6624, 0.7816], ["O", 0.0326, 0.2042, 0.6819], ["O", 0.5192, 0.7838, 0.6806], ["Mg", 0.1441, 0.2723, 0.7697], ["O", 0.9796, 0.5049, 0.9638], ["O", 0.0347, 0.3638, 0.786], ["O", 0.8589, 0.162, 0.6358], ["Si", 0.2645, 0.2095, 0.8327], ["Mg", 0.5155, 0.8055, 0.723], ["Si", 0.7191, 0.1142, 0.8791], ["O", 0.5011, 0.5047, 0.6357], ["N", 0.6737, 0.362, 0.9623], ["O", 0.1203, 0.1808, 0.8123], ["O", 0.8509, 0.2845, 0.8882], ["O", 0.1895, 0.8698, 0.6352], ["O", 0.8472, 0.5425, 0.9162], ["O", 0.6948, 0.3556, 0.6338], ["O", 0.6579, 0.6894, 0.9076], ["N", 0.7218, 0.9899, 0.9032], ["Mg", 0.3266, 0.3812, 0.6563], ["O", 0.8714, 0.6292, 0.7263], ["O", 0.0347, 0.5691, 0.8192], ["O", 0.5934, 0.5419, 0.7027], ["O", 0.3367, 0.0143, 0.6818], ["Si", 0.3368, 0.9283, 0.7115], ["N", 0.4892, 0.483, 0.9641], ["O", 0.8368, 0.9956, 0.7973], ["O", 0.5131, 0.9918, 0.7177], ["Si", 0.464, 0.3636, 0.78], ["Si", 0.8353, 0.5124, 0.9504], ["Si", 0.845, 0.496, 0.6475], ["Si", 0.3377, 0.0134, 0.6471], ["O", 0.8376, 0.5361, 0.7792], ["O", 0.3189, 0.6742, 0.6385], ["Mg", 0.5128, 0.6418, 0.938], ["Si", 0.3318, 0.8496, 0.9494], ["Si", 0.1993, 0.6037, 0.7311], ["O", 0.4802, 0.008, 0.6348], ["O", 0.0857, 0.3811, 0.8521], ["N", 0.9944, 0.0007, 0.9576], ["N", 0.2797, 0.9801, 0.7409], ["O", 0.3449, 0.553, 0.9117], ["N", 0.7779, 0.0982, 0.8443], ["O", 0.4127, 0.7126, 0.8578], ["O", 0.2823, 0.9135, 0.8116], ["O", 0.3409, 0.1616, 0.6347], ["O", 0.1501, 0.3503, 0.9632], ["Mg", 0.2955, 0.5117, 0.843], ["O", 0.3448, 0.3546, 0.7554], ["Mg", 0.2859, 0.7061, 0.8887], ["Si", 0.7199, 0.9448, 0.8265], ["O", 0.0812, 0.263, 0.9028], ["Mg", 0.7181, 0.4534, 0.7083], ["Mg", 0.8842, 0.6121, 0.819], ["O", 0.6508, 0.8318, 0.9621], ["Mg", 0.9313, 0.0343, 0.7097], ["N", 0.2701, 0.7399, 0.7024], ["Mg", 0.3218, 0.354, 0.9015], ["Mg", 0.8178, 0.867, 0.9257], ["Mg", 0.7024, 0.9536, 0.6675], ["Mg", 0.7502, 0.7256, 0.723], ["O", 0.3746, 0.189, 0.9647], ["Si", 0.1676, 0.8953, 0.8383], ["O", 0.1937, 0.8565, 0.9659], ["O", 0.0513, 0.9322, 0.7055], ["Mg", 0.4016, 0.4852, 0.7211], ["O", 0.8547, 0.4529, 0.6802], ["O", 0.9873, 0.4973, 0.6326], ["Si", 0.6796, 0.1223, 0.7275], ["N", 0.672, 0.8246, 0.7493], ["Si", 0.0109, 0.165, 0.648], ["Si", 0.3486, 0.6764, 0.674], ["Si", 0.5114, 0.3508, 0.9498], ["Mg", 0.7478, 0.3227, 0.7692], ["Mg", 0.1831, 0.5123, 0.9378], ["O", 0.2836, 0.5963, 0.803], ["Si", 0.8723, 0.7983, 0.8562], ["Mg", 0.3758, 0.063, 0.8898], ["O", 0.374, 0.232, 0.805], ["N", 0.3318, 0.8727, 0.9149], ["Mg", 0.6441, 0.6679, 0.6629], ["O", 0.3203, 0.516, 0.683], ["O", 0.0087, 0.8263, 0.7628], ["O", 0.0893, 0.5249, 0.8992], ["O", 0.3606, 0.6277, 0.7427], ["O", 0.9397, 0.8819, 0.8868], ["Mg", 0.0946, 0.0816, 0.8844], ["Si", 0.0242, 0.3608, 0.8849], ["Mg", 0.9331, 0.3297, 0.6964], ["O", 0.816, 0.6212, 0.8606], ["O", 0.3213, 0.6942, 0.9639], ["Mg", 0.1886, 0.0278, 0.9443]]}, "structure_after_r2scan": {"lattice_angstrom": [[9.228, 5.328, 0.0], [-9.228, 5.328, 0.0], [0.0, 0.0, 45.729]], "sites_fractional": [["Si", 0.9997, 0.4996, 0.5974], ["Si", 0.1673, 0.8357, 0.5988], ["Si", 0.0005, 0.9982, 0.5999], ["Si", 0.1659, 0.3313, 0.5967], ["Si", 0.3316, 0.6674, 0.6018], ["Si", 0.335, 0.1677, 0.5977], ["Si", 0.503, 0.5017, 0.5998], ["Si", 0.6686, 0.8316, 0.5992], ["Si", 0.4993, 0.9996, 0.5986], ["Si", 0.6702, 0.335, 0.5984], ["Si", 0.8338, 0.664, 0.6014], ["Si", 0.8363, 0.164, 0.5991], ["C", 0.1684, 0.6684, 0.5863], ["C", 0.334, 0.0007, 0.5845], ["C", 0.1684, 0.1659, 0.5847], ["C", 0.3337, 0.5016, 0.5867], ["C", 0.4988, 0.832, 0.5867], ["C", 0.5015, 0.3338, 0.5857], ["C", 0.6686, 0.6653, 0.5857], ["C", 0.8342, 0.999, 0.585], ["C", 0.6685, 0.1653, 0.5865], ["C", 0.8342, 0.5006, 0.5842], ["C", 0.9994, 0.8315, 0.5864], ["C", 0.0001, 0.3325, 0.5848], ["Si", 0.1673, 0.6674, 0.5445], ["Si", 0.3332, 0.0001, 0.5437], ["Si", 0.1669, 0.1661, 0.5438], ["Si", 0.3337, 0.5011, 0.5446], ["Si", 0.4993, 0.8327, 0.5448], ["Si", 0.5004, 0.3338, 0.5442], ["Si", 0.6676, 0.6662, 0.5446], ["Si", 0.8335, 0.9997, 0.5442], ["Si", 0.6673, 0.1661, 0.5444], ["Si", 0.8332, 0.5008, 0.5438], ["Si", 0.9991, 0.8326, 0.5447], ["Si", 0.9994, 0.3327, 0.5438], ["C", 0.1667, 0.5, 0.5306], ["C", 0.3333, 0.8333, 0.5306], ["C", 0.1667, 1.0, 0.5306], ["C", 0.3333, 0.3333, 0.5306], ["C", 0.5, 0.6667, 0.5306], ["C", 0.5, 0.1667, 0.5306], ["C", 0.6667, 0.5, 0.5306], ["C", 0.8333, 0.8333, 0.5306], ["C", 0.6667, 1.0, 0.5306], ["C", 0.8333, 0.3333, 0.5306], ["C", 0.0, 0.6667, 0.5306], ["C", 0.0, 0.1667, 0.5306], ["Si", 0.1667, 0.5, 0.4892], ["Si", 0.3333, 0.8333, 0.4892], ["Si", 0.1667, 1.0, 0.4892], ["Si", 0.3333, 0.3333, 0.4892], ["Si", 0.5, 0.6667, 0.4892], ["Si", 0.5, 0.1667, 0.4892], ["Si", 0.6667, 0.5, 0.4892], ["Si", 0.8333, 0.8333, 0.4892], ["Si", 0.6667, 1.0, 0.4892], ["Si", 0.8333, 0.3333, 0.4892], ["Si", 0.0, 0.6667, 0.4892], ["Si", 0.0, 0.1667, 0.4892], ["C", 0.1667, 0.6667, 0.4754], ["C", 0.3333, 0.0, 0.4754], ["C", 0.1667, 0.1667, 0.4754], ["C", 0.3333, 0.5, 0.4754], ["C", 0.5, 0.8333, 0.4754], ["C", 0.5, 0.3333, 0.4754], ["C", 0.6667, 0.6667, 0.4754], ["C", 0.8333, 0.0, 0.4754], ["C", 0.6667, 0.1667, 0.4754], ["C", 0.8333, 0.5, 0.4754], ["C", 0.0, 0.8333, 0.4754], ["C", 0.0, 0.3333, 0.4754], ["Si", 0.1667, 0.6667, 0.4341], ["Si", 0.3333, 0.0, 0.4341], ["Si", 0.1667, 0.1667, 0.4341], ["Si", 0.3333, 0.5, 0.4341], ["Si", 0.5, 0.8333, 0.4341], ["Si", 0.5, 0.3333, 0.4341], ["Si", 0.6667, 0.6667, 0.4341], ["Si", 0.8333, 0.0, 0.4341], ["Si", 0.6667, 0.1667, 0.4341], ["Si", 0.8333, 0.5, 0.4341], ["Si", 0.0, 0.8333, 0.4341], ["Si", 0.0, 0.3333, 0.4341], ["C", 1.0, 0.5, 0.4204], ["C", 0.1667, 0.8333, 0.4204], ["C", 0.0, 0.0, 0.4204], ["C", 0.1667, 0.3333, 0.4204], ["C", 0.3333, 0.6667, 0.4204], ["C", 0.3333, 0.1667, 0.4204], ["C", 0.5, 0.5, 0.4204], ["C", 0.6667, 0.8333, 0.4204], ["C", 0.5, 1.0, 0.4204], ["C", 0.6667, 0.3333, 0.4204], ["C", 0.8333, 0.6667, 0.4204], ["C", 0.8333, 0.1667, 0.4204], ["Si", 1.0, 0.5, 0.379], ["Si", 0.1667, 0.8333, 0.379], ["Si", 0.0, 0.0, 0.379], ["Si", 0.1667, 0.3333, 0.379], ["Si", 0.3333, 0.6667, 0.379], ["Si", 0.3333, 0.1667, 0.379], ["Si", 0.5, 0.5, 0.379], ["Si", 0.6667, 0.8333, 0.379], ["Si", 0.5, 1.0, 0.379], ["Si", 0.6667, 0.3333, 0.379], ["Si", 0.8333, 0.6667, 0.379], ["Si", 0.8333, 0.1667, 0.379], ["C", 0.1667, 0.6667, 0.3652], ["C", 0.3333, 0.0, 0.3652], ["C", 0.1667, 0.1667, 0.3652], ["C", 0.3333, 0.5, 0.3652], ["C", 0.5, 0.8333, 0.3652], ["C", 0.5, 0.3333, 0.3652], ["C", 0.6667, 0.6667, 0.3652], ["C", 0.8333, 0.0, 0.3652], ["C", 0.6667, 0.1667, 0.3652], ["C", 0.8333, 0.5, 0.3652], ["C", 0.0, 0.8333, 0.3652], ["C", 0.0, 0.3333, 0.3652], ["H", 0.1667, 0.6667, 0.3418], ["H", 0.3333, 0.0, 0.3418], ["H", 0.1667, 0.1667, 0.3418], ["H", 0.3333, 0.5, 0.3418], ["H", 0.5, 0.8333, 0.3418], ["H", 0.5, 0.3333, 0.3418], ["H", 0.6667, 0.6667, 0.3418], ["H", 0.8333, 0.0, 0.3418], ["H", 0.6667, 0.1667, 0.3418], ["H", 0.8333, 0.5, 0.3418], ["H", 0.0, 0.8333, 0.3418], ["H", 0.0, 0.3333, 0.3418], ["Si", 0.9957, 0.4987, 0.0011], ["Si", 0.1662, 0.8361, 0.002], ["Si", 0.9957, 0.9986, 0.995], ["Si", 0.1643, 0.3359, 0.9987], ["Si", 0.3309, 0.6694, 0.0015], ["Si", 0.3403, 0.1734, 0.0013], ["Si", 0.498, 0.4984, 0.0003], ["Si", 0.6644, 0.8319, 0.9984], ["Si", 0.4975, 0.9989, 0.0022], ["Si", 0.6673, 0.3363, 0.0008], ["Si", 0.8336, 0.6673, 0.0009], ["Si", 0.8303, 0.165, 0.999], ["C", 0.1634, 0.6666, 0.0141], ["C", 0.3331, 0.0025, 0.0148], ["C", 0.1667, 0.1677, 0.0115], ["C", 0.331, 0.5023, 0.0133], ["C", 0.4991, 0.8329, 0.0143], ["C", 0.5022, 0.3354, 0.0155], ["C", 0.6664, 0.6678, 0.0133], ["C", 0.8315, 0.9988, 0.0124], ["C", 0.6649, 0.1668, 0.0132], ["C", 0.833, 0.5006, 0.015], ["C", 0.9994, 0.8358, 0.013], ["C", 0.997, 0.3326, 0.0135], ["Si", 0.1656, 0.6662, 0.0554], ["Si", 0.3333, 0.0009, 0.0557], ["Si", 0.166, 0.1666, 0.0539], ["Si", 0.3327, 0.5004, 0.0548], ["Si", 0.5005, 0.833, 0.0553], ["Si", 0.5005, 0.3338, 0.0557], ["Si", 0.6668, 0.6673, 0.0547], ["Si", 0.8334, 0.9995, 0.054], ["Si", 0.6665, 0.1667, 0.0549], ["Si", 0.833, 0.4998, 0.0556], ["Si", 0.9997, 0.8345, 0.0546], ["Si", 0.9993, 0.3328, 0.0548], ["C", 0.1667, 0.5, 0.0687], ["C", 0.3333, 0.8333, 0.0687], ["C", 0.1667, 1.0, 0.0687], ["C", 0.3333, 0.3333, 0.0687], ["C", 0.5, 0.6667, 0.0687], ["C", 0.5, 0.1667, 0.0687], ["C", 0.6667, 0.5, 0.0687], ["C", 0.8333, 0.8333, 0.0687], ["C", 0.6667, 1.0, 0.0687], ["C", 0.8333, 0.3333, 0.0687], ["C", 0.0, 0.6667, 0.0687], ["C", 0.0, 0.1667, 0.0687], ["Si", 0.1667, 0.5, 0.1101], ["Si", 0.3333, 0.8333, 0.1101], ["Si", 0.1667, 1.0, 0.1101], ["Si", 0.3333, 0.3333, 0.1101], ["Si", 0.5, 0.6667, 0.1101], ["Si", 0.5, 0.1667, 0.1101], ["Si", 0.6667, 0.5, 0.1101], ["Si", 0.8333, 0.8333, 0.1101], ["Si", 0.6667, 1.0, 0.1101], ["Si", 0.8333, 0.3333, 0.1101], ["Si", 0.0, 0.6667, 0.1101], ["Si", 0.0, 0.1667, 0.1101], ["C", 0.1667, 0.6667, 0.1239], ["C", 0.3333, 0.0, 0.1239], ["C", 0.1667, 0.1667, 0.1239], ["C", 0.3333, 0.5, 0.1239], ["C", 0.5, 0.8333, 0.1239], ["C", 0.5, 0.3333, 0.1239], ["C", 0.6667, 0.6667, 0.1239], ["C", 0.8333, 0.0, 0.1239], ["C", 0.6667, 0.1667, 0.1239], ["C", 0.8333, 0.5, 0.1239], ["C", 0.0, 0.8333, 0.1239], ["C", 0.0, 0.3333, 0.1239], ["Si", 0.1667, 0.6667, 0.1652], ["Si", 0.3333, 0.0, 0.1652], ["Si", 0.1667, 0.1667, 0.1652], ["Si", 0.3333, 0.5, 0.1652], ["Si", 0.5, 0.8333, 0.1652], ["Si", 0.5, 0.3333, 0.1652], ["Si", 0.6667, 0.6667, 0.1652], ["Si", 0.8333, 0.0, 0.1652], ["Si", 0.6667, 0.1667, 0.1652], ["Si", 0.8333, 0.5, 0.1652], ["Si", 0.0, 0.8333, 0.1652], ["Si", 0.0, 0.3333, 0.1652], ["C", 1.0, 0.5, 0.1788], ["C", 0.1667, 0.8333, 0.1788], ["C", 0.0, 0.0, 0.1788], ["C", 0.1667, 0.3333, 0.1788], ["C", 0.3333, 0.6667, 0.1788], ["C", 0.3333, 0.1667, 0.1788], ["C", 0.5, 0.5, 0.1788], ["C", 0.6667, 0.8333, 0.1788], ["C", 0.5, 1.0, 0.1788], ["C", 0.6667, 0.3333, 0.1788], ["C", 0.8333, 0.6667, 0.1788], ["C", 0.8333, 0.1667, 0.1788], ["Si", 1.0, 0.5, 0.2202], ["Si", 0.1667, 0.8333, 0.2202], ["Si", 0.0, 0.0, 0.2202], ["Si", 0.1667, 0.3333, 0.2202], ["Si", 0.3333, 0.6667, 0.2202], ["Si", 0.3333, 0.1667, 0.2202], ["Si", 0.5, 0.5, 0.2202], ["Si", 0.6667, 0.8333, 0.2202], ["Si", 0.5, 1.0, 0.2202], ["Si", 0.6667, 0.3333, 0.2202], ["Si", 0.8333, 0.6667, 0.2202], ["Si", 0.8333, 0.1667, 0.2202], ["C", 0.1667, 0.6667, 0.234], ["C", 0.3333, 0.0, 0.234], ["C", 0.1667, 0.1667, 0.234], ["C", 0.3333, 0.5, 0.234], ["C", 0.5, 0.8333, 0.234], ["C", 0.5, 0.3333, 0.234], ["C", 0.6667, 0.6667, 0.234], ["C", 0.8333, 0.0, 0.234], ["C", 0.6667, 0.1667, 0.234], ["C", 0.8333, 0.5, 0.234], ["C", 0.0, 0.8333, 0.234], ["C", 0.0, 0.3333, 0.234], ["H", 0.1667, 0.6667, 0.2574], ["H", 0.3333, 0.0, 0.2574], ["H", 0.1667, 0.1667, 0.2574], ["H", 0.3333, 0.5, 0.2574], ["H", 0.5, 0.8333, 0.2574], ["H", 0.5, 0.3333, 0.2574], ["H", 0.6667, 0.6667, 0.2574], ["H", 0.8333, 0.0, 0.2574], ["H", 0.6667, 0.1667, 0.2574], ["H", 0.8333, 0.5, 0.2574], ["H", 0.0, 0.8333, 0.2574], ["H", 0.0, 0.3333, 0.2574], ["O", 0.5474, 0.2689, 0.7663], ["N", 0.1062, 0.6157, 0.7596], ["Mg", 0.9919, 0.1737, 0.9423], ["Mg", 0.3748, 0.7835, 0.823], ["N", 0.6982, 0.0891, 0.7628], ["O", 0.7735, 0.0815, 0.7026], ["Mg", 0.9626, 0.8417, 0.6648], ["N", 0.9887, 0.822, 0.8269], ["N", 0.5705, 0.8514, 0.8034], ["O", 0.4812, 0.9761, 0.9657], ["O", 0.8221, 0.1587, 0.9635], ["O", 0.7283, 0.2762, 0.7238], ["Mg", 0.9993, 0.9521, 0.7931], ["Mg", 0.9937, 0.6213, 0.8852], ["O", 0.3276, 0.3351, 0.8532], ["N", 0.233, 0.0492, 0.852], ["O", 0.1516, 0.31, 0.6332], ["O", 0.5704, 0.1012, 0.8779], ["Si", 0.1086, 0.9425, 0.7379], ["O", 0.0915, 0.4275, 0.7196], ["Mg", 0.5967, 0.7795, 0.8814], ["Si", 0.1114, 0.5243, 0.7922], ["O", 0.5138, 0.3588, 0.9148], ["O", 0.7323, 0.8012, 0.8456], ["Mg", 0.6542, 0.005, 0.9417], ["O", 0.2565, 0.1245, 0.9092], ["Mg", 0.9661, 0.2226, 0.8226], ["N", 0.8371, 0.647, 0.6396], ["O", 0.168, 0.768, 0.8623], ["O", 0.8434, 0.6537, 0.9651], ["Si", 0.6878, 0.9321, 0.7738], ["O", 0.5346, 0.5042, 0.7919], ["Mg", 0.6818, 0.5193, 0.8959], ["Mg", 0.391, 0.0529, 0.78], ["Si", 0.9531, 0.634, 0.7566], ["O", 0.7928, 0.8331, 0.6867], ["O", 0.6707, 0.8241, 0.6339], ["N", 0.0077, 0.0118, 0.6369], ["O", 0.0619, 0.0599, 0.751], ["Mg", 0.4825, 0.6477, 0.7807], ["O", 0.0282, 0.1929, 0.6823], ["O", 0.5149, 0.7668, 0.6805], ["Mg", 0.14, 0.2543, 0.7695], ["O", 0.9794, 0.5011, 0.9643], ["O", 0.0338, 0.3479, 0.7858], ["O", 0.8598, 0.1612, 0.6358], ["Si", 0.2651, 0.1933, 0.8319], ["Mg", 0.5093, 0.7889, 0.7227], ["Si", 0.7211, 0.1001, 0.8791], ["O", 0.4987, 0.4984, 0.6353], ["N", 0.6741, 0.3593, 0.9627], ["O", 0.1194, 0.1644, 0.8121], ["O", 0.8523, 0.2714, 0.8876], ["O", 0.1883, 0.8665, 0.6351], ["O", 0.8495, 0.5349, 0.9165], ["O", 0.6923, 0.3513, 0.6338], ["O", 0.6614, 0.6802, 0.9077], ["N", 0.7241, 0.9782, 0.9035], ["Mg", 0.3285, 0.3674, 0.6561], ["O", 0.863, 0.6107, 0.7268], ["O", 0.0352, 0.554, 0.819], ["O", 0.5853, 0.5241, 0.7024], ["O", 0.3361, 0.0069, 0.6819], ["Si", 0.3328, 0.9151, 0.7111], ["N", 0.4874, 0.4768, 0.9642], ["O", 0.8346, 0.9802, 0.7966], ["O", 0.509, 0.9768, 0.7171], ["Si", 0.4596, 0.3457, 0.7785], ["Si", 0.8357, 0.5074, 0.9508], ["Si", 0.8418, 0.4911, 0.6475], ["Si", 0.3365, 0.0089, 0.6473], ["O", 0.8349, 0.5189, 0.7796], ["O", 0.3166, 0.6667, 0.6381], ["Mg", 0.516, 0.6346, 0.9377], ["Si", 0.3312, 0.8415, 0.9494], ["Si", 0.1936, 0.5899, 0.7303], ["O", 0.4789, 0.0048, 0.6348], ["O", 0.0878, 0.3673, 0.8519], ["N", 0.9947, 0.9949, 0.9577], ["N", 0.2756, 0.9648, 0.7407], ["O", 0.3472, 0.5429, 0.9115], ["N", 0.7796, 0.0809, 0.8446], ["O", 0.4142, 0.6971, 0.8573], ["O", 0.2815, 0.8967, 0.8108], ["O", 0.3403, 0.1585, 0.6351], ["O", 0.148, 0.3435, 0.9634], ["Mg", 0.2972, 0.4965, 0.8421], ["O", 0.3387, 0.3352, 0.7542], ["Mg", 0.2887, 0.6907, 0.8884], ["Si", 0.7193, 0.9287, 0.826], ["O", 0.0834, 0.2507, 0.9026], ["Mg", 0.7096, 0.4358, 0.7086], ["Mg", 0.8832, 0.5947, 0.8193], ["O", 0.6482, 0.8247, 0.9624], ["Mg", 0.9288, 0.0197, 0.7095], ["N", 0.2661, 0.7271, 0.7017], ["Mg", 0.3231, 0.3415, 0.901], ["Mg", 0.8203, 0.8601, 0.9254], ["Mg", 0.6979, 0.9391, 0.6681], ["Mg", 0.7435, 0.7085, 0.7228], ["O", 0.375, 0.1851, 0.9649], ["Si", 0.1684, 0.8801, 0.8376], ["O", 0.1946, 0.8519, 0.9657], ["O", 0.0491, 0.9175, 0.7049], ["Mg", 0.3932, 0.4681, 0.7204], ["O", 0.8487, 0.4448, 0.6801], ["O", 0.9851, 0.4945, 0.6328], ["Si", 0.6754, 0.1054, 0.7272], ["N", 0.6643, 0.8059, 0.7491], ["Si", 0.0095, 0.1606, 0.6482], ["Si", 0.344, 0.6625, 0.6735], ["Si", 0.5119, 0.3462, 0.9501], ["Mg", 0.7454, 0.3067, 0.7685], ["Mg", 0.1869, 0.5053, 0.9379], ["O", 0.2823, 0.5805, 0.8022], ["Si", 0.8737, 0.7849, 0.8559], ["Mg", 0.3736, 0.0425, 0.889], ["O", 0.3715, 0.215, 0.8037], ["N", 0.3317, 0.8569, 0.9147], ["Mg", 0.6427, 0.6576, 0.6621], ["O", 0.3147, 0.5015, 0.6822], ["O", 0.0039, 0.8098, 0.7625], ["O", 0.0893, 0.5108, 0.8992], ["O", 0.3534, 0.6104, 0.7418], ["O", 0.9424, 0.8699, 0.8863], ["Mg", 0.098, 0.0689, 0.8837], ["Si", 0.0257, 0.3476, 0.8846], ["Mg", 0.9226, 0.3166, 0.6962], ["O", 0.8174, 0.6084, 0.8609], ["O", 0.3196, 0.6875, 0.9643], ["Mg", 0.1891, 0.0226, 0.9444]]}, "definitions": "The barrier for holes is the channel's valence edge less the insulator's, and that for electrons is the insulator's conduction edge less the channel's. By our own rule, the glass's valence edge passes over one filled level for every 20 anions, which in oxides usually puts it 0.2 to 0.7 eV under the highest, and with nitrogen can put it further. Its conduction edge passes over up to as many empty levels that are spread over fewer than ten atoms.", "run_times": ["r²SCAN and HSE06 on the channel's crystal (8 atoms): 8 s on 16 vCPUs (Intel Xeon).", "melt, quench and vibrations of the glass with PET-MAD, 6 runs (125 atoms): 2,626 to 3,524 s each on 4 vCPUs (AMD EPYC).", "r²SCAN relaxation of the glass in the DFT code, 6 runs (125 atoms): 134 to 455 s each on 16 vCPUs (AMD EPYC, Intel Xeon).", "levels of the glass in the DFT code, once with HSE06 and twice with dielectric-dependent PBE0, 6 runs (125 atoms): 234 to 472 s each on 16 vCPUs (AMD EPYC, Intel Xeon).", "melt and quench of the insulator on the channel with PET-MAD, 10 runs (299 atoms): 787 to 2,146 s each on 16 vCPUs (AMD EPYC, Intel Xeon).", "r²SCAN relaxation of the stack in the DFT code, 10 runs (395 atoms): 208 to 486 s each on 16 vCPUs (Intel Xeon)."]}